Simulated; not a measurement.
{"formula": "Cu2CrS4", "space_group": "P-42m", "property": "phonon spectrum", "method": {"name": "harmonic phonons by finite displacements in r²SCAN+rVV10", "program": "The DFT code for the forces and phonopy 4.13 for the interpolation, with our own scripts for the force constants and sums", "known_error": "In our tests of r²SCAN on insulators without moments, the highest optical frequency at Γ, without any longitudinal shift, was typically 1.3% from the measured one (91 crystals) and the entropy at 298 K 1.2% (62), with nine in ten within about 6 and 4%, but one soft polar mode was 30% too low."}, "notes": ["The force constants are from frozen waves at 6 distinct wavevectors, on a superlattice that is at least 10 Å across.", "The LO–TO splitting is from Born charges and ε∞ found by perturbation theory with r²SCAN.", "The optical frequencies at Γ are without the shift of the longitudinal modes.", "The sums over the modes are given whether or not the crystal survives to each temperature, and leave out anharmonicity and thermal expansion.", "An instability between the calculated wavevectors could be missed, as could a weak one to a uniform strain.", "The Debye temperature is that of a Debye spectrum with the same mean frequency, and can lie far from the usual one, which rests on the sound waves.", "The dispersion's lines are in the reciprocal axes of the conventional cell, and run from Γ up to the wave that doubles the primitive cell. A point with * is interpolated, which is least sure for the lowest branches, and can make a real mode imaginary. At ζ = 0 the longitudinal modes have their shift for that direction.", "The remaining notes are on the crystal's structure and ground state.", "r²SCAN+rVV10 puts Cu's and Ag's filled d levels too high, so such a compound's gap is typically 0.6 to 1.1 eV too narrow, and can close."], "caution": "Some of these results are doubtful; see the notes after them.", "structure": {"cell": {"a": 5.207, "c": 5.124}, "sites": [["Cu", "2e", 0.5, 0, 0], ["Cr", "1a", 0, 0, 0], ["S", "4n", 0.2301, 0.2301, 0.2503]], "relaxed_in": "r²SCAN+rVV10", "starting_structure": "a calculated one, made by putting other elements into a structure from the Materials Project or the Crystallography Open Database and relaxing it with the learned potential PET-OMat"}, "values": {"has_imaginary_modes": false, "highest_frequency_cm-1": 491, "optical_frequencies_at_gamma_cm-1": [97, 106, 106, 161, 214, 214, 241, 249, 250, 250, 296, 319, 319, 338, 426, 480, 481, 481], "highest_longitudinal_frequency_at_gamma_cm-1": 491, "frequencies_at_zone_boundary_cm-1": {"Z": [31, 31, 63, 103, 106, 106, 167, 213, 213, 242, 245, 247, 247, 300, 318, 318, 332, 423, 477, 477, 486], "X": [48, 50, 70, 91, 99, 163, 164, 178, 211, 237, 245, 254, 265, 291, 319, 325, 327, 426, 479, 481, 484], "M": [49, 76, 76, 87, 157, 157, 170, 170, 174, 234, 246, 271, 271, 284, 313, 328, 328, 426, 482, 482, 487], "R": [50, 68, 72, 96, 97, 168, 168, 172, 211, 240, 243, 250, 263, 294, 320, 321, 327, 425, 479, 484, 484], "A": [54, 65, 65, 97, 161, 161, 168, 169, 176, 240, 244, 268, 268, 287, 311, 331, 331, 427, 484, 484, 490]}, "dispersion_cm-1": {"(ζ, 0, 0)": {"ζ = 0": [0, 0, 0, 97, 106, 106, 161, 214, 214, 241, 249, 250, 251, 296, 319, 321, 338, 426, 480, 481, 491], "ζ = 1/8*": [14, 19, 44, 94, 104, 109, 162, 212, 213, 239, 246, 253, 253, 295, 319, 322, 336, 426, 480, 481, 490], "ζ = 1/4*": [27, 36, 79, 85, 100, 119, 162, 207, 212, 238, 244, 255, 258, 294, 319, 323, 333, 426, 480, 481, 488], "ζ = 3/8*": [39, 48, 75, 94, 95, 143, 163, 193, 211, 237, 244, 255, 263, 292, 319, 324, 329, 426, 479, 481, 485], "ζ = 1/2": [48, 50, 70, 91, 99, 163, 164, 178, 211, 237, 245, 254, 265, 291, 319, 325, 327, 426, 479, 481, 484]}, "(ζ, ζ, 0)": {"ζ = 0": [0, 0, 0, 97, 106, 106, 161, 214, 214, 241, 249, 250, 251, 296, 319, 321, 338, 426, 480, 481, 491], "ζ = 1/8*": [22, 40, 53, 92, 106, 106, 162, 211, 213, 238, 246, 253, 256, 295, 319, 322, 335, 426, 480, 481, 489], "ζ = 1/4*": [44, 66, 84, 94, 109, 110, 166, 203, 206, 235, 243, 259, 263, 291, 318, 324, 330, 426, 481, 481, 486], "ζ = 3/8*": [59, 64, 79, 95, 135, 137, 169, 188, 190, 234, 245, 267, 269, 286, 315, 327, 328, 426, 482, 482, 486], "ζ = 1/2": [49, 76, 76, 87, 157, 157, 170, 170, 174, 234, 246, 271, 271, 284, 313, 328, 328, 426, 482, 482, 487]}, "(0, 0, ζ)": {"ζ = 0": [0, 0, 0, 97, 106, 106, 165, 214, 214, 243, 249, 250, 250, 296, 319, 319, 338, 426, 481, 481, 486], "ζ = 1/8*": [12, 12, 24, 98, 106, 106, 166, 214, 214, 242, 248, 250, 250, 297, 319, 319, 337, 426, 481, 481, 486], "ζ = 1/4*": [22, 22, 45, 100, 106, 106, 166, 213, 213, 242, 247, 249, 249, 298, 318, 318, 335, 424, 479, 479, 486], "ζ = 3/8*": [29, 29, 58, 102, 106, 106, 167, 213, 213, 242, 246, 248, 248, 299, 318, 318, 333, 423, 478, 478, 486], "ζ = 1/2": [31, 31, 63, 103, 106, 106, 167, 213, 213, 242, 245, 247, 247, 300, 318, 318, 332, 423, 477, 477, 486]}}, "density_of_states": {"bin_width_cm-1": 25, "percent_of_modes": [0, 2, 9, 8, 5, 2, 6, 4, 6, 10, 9, 5, 8, 6, 0, 0, 1, 4, 0, 14]}, "mean_frequency_cm-1": 249, "mean_frequency_by_element_cm-1": {"Cu": 158, "Cr": 334, "S": 273}, "debye_temperature_of_the_mean_frequency_K": 477, "widest_gap_cm-1": 86, "branch_groups": [{"branches": 9, "range_cm-1": [0, 214], "kinetic_energy_percent": {"Cu": 49, "S": 40, "Cr": 11}}, {"branches": 4, "range_cm-1": [234, 271], "kinetic_energy_percent": {"S": 65, "Cu": 26}}, {"branches": 1, "range_cm-1": [284, 300], "kinetic_energy_percent": {"S": 77, "Cu": 23}}, {"branches": 3, "range_cm-1": [311, 337], "kinetic_energy_percent": {"S": 88}}, {"branches": 1, "range_cm-1": [423, 427], "kinetic_energy_percent": {"S": 98}}, {"branches": 3, "range_cm-1": [477, 491], "kinetic_energy_percent": {"Cr": 51, "S": 47}}], "zero_point_energy_meV_per_atom": 46.2, "vibrational_free_energy_meV_per_atom": {"50 K": 46, "100 K": 43, "200 K": 28, "298 K": 5, "600 K": -108, "1000 K": -315}, "vibrational_entropy_J_per_K_mol_atoms": {"50 K": 3.0, "100 K": 8.5, "200 K": 19.0, "298 K": 27.1, "600 K": 43.2, "1000 K": 55.6}, "isochoric_heat_capacity_J_per_K_mol_atoms": {"50 K": 5.1, "100 K": 11.3, "200 K": 18.7, "298 K": 21.6, "600 K": 24.0, "1000 K": 24.6}, "isochoric_specific_heat_at_298_K_J_per_g_K": 0.493, "mean_on_site_force_constant_N_per_m": {"Cu": 123, "Cr": 423, "S": 169}, "rms_displacement_along_one_axis_at_298_K_Å": {"Cu": 0.119, "Cr": 0.09, "S": 0.112}, "rms_displacement_along_one_axis_at_0_K_Å": {"Cu": 0.049, "Cr": 0.04, "S": 0.053}, "rms_displacement_by_axis_at_298_K_Å": {"Cu": {"c": 0.142, "perpendicular to c": 0.106}, "Cr": {"c": 0.106, "perpendicular to c": 0.081}, "S": {"c": 0.122, "perpendicular to c": 0.107}}}, "ground_state": {"method": "r²SCAN+rVV10", "program": "dft", "energy_above_hull_meV_per_atom": 153, "magnetic_order": "none"}, "notes_on_the_results": {"notes": ["The zone's boundary is listed only where a wave doubles the cell. The softest mode there has 46% of its kinetic energy on Cu, 39% on S and 15% on Cr, and moves the atoms mostly perpendicular to c.", "The displacements are rough, since they rest on long waves that slide layers, chains or molecules past one another.", "The remaining notes are on the crystal's structure and ground state.", "Another structure of this formula, one built by analogy with a form of Cu₂WS₄, in space group I-42m, lies 7 meV per atom below the crystal."]}, "run_times": {"this_property": ["r²SCAN+rVV10 single point (7 atoms, 384 k-points): 14 s on 4 vCPUs (Intel Xeon).", "r²SCAN+rVV10 single point, 32 runs: from 10 s (7 atoms, 384 k-points) to 38 s (14 atoms, 192 k-points) on 16 vCPUs, summing to 9.5 min.", "r²SCAN DFPT permittivity and Born charges with their ground state (7 atoms, 250 k-points, further k-points of its own for the field's response): 45 s on 4 vCPUs (Intel Xeon 6975P-C).", "phonopy, phonon spectrum and thermal properties from given force constants (7 atoms): 2 s on 4 vCPUs (AMD EPYC).", "phonopy, phonon density of states from given force constants (7 atoms): 2 s on 4 vCPUs (AMD EPYC).", "phonopy, phonon dispersion from given force constants (7 atoms): 2 s on 4 vCPUs (AMD EPYC).", "Together these used 2.6 vCPU-hours."]}}